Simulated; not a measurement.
{"formula": "LaIrPtAl5", "space_group": "Imm2", "property": "Bader charges", "method": {"name": "r²SCAN, with Bader's analysis of the density", "program": "our DFT code", "known_error": "In our tests on over 100 crystals, our DFT code's and VASP's mean charges of an element differed by 0.01 e in the median, and by about 0.3 e at most, in perchlorates, where our DFT code's match a calculation with all the electrons."}, "notes": ["Sites are numbered by element in the order of the structure's list, and are given only where an element's atoms differ by 0.05 e or more.", "A Bader charge is not an oxidation state: in a salt it's usually smaller, and in an alloy it also counts how the atoms share the space.", "Our own script averages the atoms' charges, and gives any maximum of the density on a bond between two like atoms of a non-metal or metalloid to those atoms.", "Electrons between the atoms, as in an electride, count as an atom's unless the density has a maximum there.", "The values leave out spin–orbit coupling."], "values": {"mean_charges_e": {"La": 1.57, "Ir": -4.67, "Pt": -4.23, "Al": 1.47}, "charges_of_unlike_sites_e": {"Al1": 1.57, "Al2": 1.5, "Al3": 1.38}, "mean_basin_volumes_Å3": {"La": 22.7, "Ir": 38.8, "Pt": 37.3, "Al": 10.1}}, "structure": {"cell": {"a": 4.114, "b": 7.282, "c": 9.951}, "sites": [["La", "2a", 0, 0, 0], ["Ir", "2b", 0, 0.5, 0.2379], ["Pt", "2b", 0, 0.5, 0.7602], ["Al", "2b", 0, 0.5, 0.0004], ["Al", "4d", 0, 0.1859, 0.6599], ["Al", "4d", 0, 0.1911, 0.3434]], "relaxed_in": "r²SCAN", "starting_structure": "a calculated one from the Open Quantum Materials Database"}, "ground_state": {"method": "r²SCAN", "program": "our DFT code", "energy_above_hull_meV_per_atom": 33, "magnetic_order": "none"}, "run_times": {"this_property": ["Our DFT code, r²SCAN single point with Bader charges (8 atoms, 576 k-points): 31 s on 4 vCPUs (AMD EPYC)."]}}